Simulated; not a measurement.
{"formula": "SrSnWO6", "space_group": "P-31c", "property": "effective masses", "method": {"name": "r²SCAN without spin–orbit coupling or phonons, as the bare bands' conductivity masses, averaged over each edge's carriers at 300 K", "program": "The DFT code and BoltzTraP2 26.3.1", "known_error": "We have no test on bands as narrow as its holes', whose masses depend strongly on the functional, and whose real carriers often hop as small polarons, while in our tests the electrons' masses of 12 semiconductors were 8% off HSE06's."}, "notes": ["A carrier's mass is the harmonic mean over directions.", "The distance to the next band is the least at one k-point, among the states within 0.1 eV of the edge.", "Coordinates of k are in the reciprocal axes of the conventional cell.", "The remaining notes are on the crystal's structure and ground state.", "In a wide-gap oxide of Ti, V, Nb, Ta, Mo or W, the gap in r²SCAN is typically 0 to 15% below the measured edge of absorption, by our tests."], "caution": "Some of these results are doubtful; see the notes after them.", "structure": {"cell": {"a": 5.341, "c": 10.559}, "sites": [["Sr", "2b", 0, 0, 0], ["Sn", "2c", "1/3", "2/3", 0.25], ["W", "2d", "2/3", "1/3", 0.25], ["O", "12i", 0.0185, 0.3915, 0.6463]], "relaxed_in": "r²SCAN", "starting_structure": "a calculated one from the Alexandria database"}, "values": {"electron_mass_mₑ": 0.86, "electron_masses_by_direction_mₑ": {"in the ab plane": 0.59, "along c": 17}, "electron_density_of_states_mass_mₑ": 1.5, "effective_density_of_conduction_states_at_300_K_per_cm3": 4.7e+19, "conduction_bottom_at": "Γ", "distance_to_the_next_conduction_band_eV": 0.0, "hole_mass_mₑ": 6.5, "hole_masses_by_direction_mₑ": {"in the ab plane": 7.3, "along c": 5.4}, "hole_density_of_states_mass_mₑ": 11, "effective_density_of_valence_states_at_300_K_per_cm3": 9.2e+20, "valence_top_at": "near k = (0.65, −0.31, 0.49)", "distance_to_the_next_valence_band_eV": 0.0}, "ground_state": {"method": "r²SCAN", "program": "dft", "energy_above_hull_meV_per_atom": 128, "magnetic_order": "none"}, "notes_on_the_results": {"notes": ["A check of the slopes at some points suggests that the interpolation makes the holes about 8% too heavy."]}, "run_times": {"this_property": ["r²SCAN single point with band energies, 2 runs (18 atoms, 48 k-points): 9 s (bands at 1 k-point) and 15 s (bands at 35 k-points) on 4 vCPUs (AMD EPYC).", "r²SCAN single point with band energies, 4 runs (18 atoms, 48 k-points): from 10 s (bands at 78 k-points) to 29 s (bands at 320 k-points) on 16 vCPUs (AMD EPYC), summing to 84 s.", "BoltzTraP2, band interpolation and Boltzmann transport (18 atoms, 9 bands, 274 irreducible k-points): 7 s on 4 vCPUs (AMD EPYC).", "Together these used 24 vCPU-minutes."]}}